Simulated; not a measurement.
{"formula": "LiCa4F10", "space_group": "C2/m", "property": "electric field gradients and quadrupole couplings", "method": {"name": "r²SCAN", "program": "dft", "known_error": "In our tests on 74 crystals, none a known magnet or with a U, 83 quadrupole couplings lay typically 10% from the measured ones, but small ones can be far off, and in four salts with nearly degenerate d orbitals Fe's Mössbauer splittings were mostly 1.6 to 3 times too large."}, "notes": ["The gradients are for atoms at rest. Vzz is the tensor's principal value of largest size. A coupling is the size of eQVzz/h, for the isotope's tabulated quadrupole moment Q (Stone, IAEA, INDC(NDS)-0833, 2021). A site's number counts its element's sites in the structure's order.", "The gradients are those of the magnetic state, whose order, uneven filling of the orbitals or slight distortion can give a site a gradient or an asymmetry that the structure's symmetry forbids. Where it makes a site's atoms differ, the largest is given. An NQR line leaves out the hyperfine field of that order, which would split it.", "The remaining notes are on the crystal's structure and ground state.", "Where the moments lie on non-metals, the gap in r²SCAN can be far narrower than a hybrid functional's.", "r²SCAN can choose the wrong magnetic order, or give one to a crystal that really has none."], "caution": "The crystal's structure or ground state is in some doubt; see the notes after the results.", "structure": {"cell": {"a": 6.667, "b": 3.837, "c": 14.935, "beta": 96.39}, "sites": [["Li", "2a", 0, 0, 0], ["Ca", "4i", 0.1932, 0, 0.6059], ["Ca", "4i", 0.4205, 0, 0.1825], ["F", "4i", 0.0727, 0, 0.1284], ["F", "4i", 0.1532, 0, 0.4471], ["F", "4i", 0.2332, 0, 0.7644], ["F", "4i", 0.3699, 0, 0.0216], ["F", "4i", 0.4603, 0, 0.341]], "relaxed_in": "r²SCAN", "starting_structure": "a calculated one from the Alexandria database"}, "values": {"sites": {"Li": {"Vzz_1e21_V_per_m2": -0.194, "asymmetry": 0.64, "Vzz_axis": "towards a neighbouring F", "isotope": "7Li", "quadrupole_coupling_size_MHz": 0.187, "highest_NQR_line_MHz": 0.1}, "Ca1": {"Vzz_1e21_V_per_m2": 0.053, "asymmetry": 0.4, "isotope": "43Ca", "quadrupole_coupling_size_MHz": 0.052, "highest_NQR_line_MHz": 0.011}, "Ca2": {"Vzz_1e21_V_per_m2": 0.51, "asymmetry": 0.28, "isotope": "43Ca", "quadrupole_coupling_size_MHz": 0.501, "highest_NQR_line_MHz": 0.106}, "F1": {"Vzz_1e21_V_per_m2": 0.6, "asymmetry": 0.71}, "F2": {"Vzz_1e21_V_per_m2": 0.025, "asymmetry": 0.03}, "F3": {"Vzz_1e21_V_per_m2": -0.142, "asymmetry": 0.38}, "F4": {"Vzz_1e21_V_per_m2": 24.0, "asymmetry": 0.01}, "F5": {"Vzz_1e21_V_per_m2": 0.059, "asymmetry": 0.44}}}, "ground_state": {"method": "r²SCAN", "program": "dft", "energy_above_hull_meV_per_atom": 34, "magnetic_order": "ferromagnetic", "kind_of_order_is_decided_in_this_method": false}, "notes_on_the_results": {"notes": ["The remaining notes are on the crystal's structure and ground state.", "The crystal's relaxation began in space group R-3m with 15 atoms in the primitive cell, and didn't keep that symmetry.", "The magnetic order is undecided, since an order that lay near or below parallel spins in rougher runs has no final run on this structure."]}, "run_times": {"this_property": ["r²SCAN single point with electric field gradients (60 atoms, 128 k-points, spin-polarised): 5.7 min on 16 vCPUs (Intel Xeon)."]}}